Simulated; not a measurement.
{"formula": "Cu2Ga2TeS3", "space_group": "C2", "property": "orbital make-up of the electronic states", "method": {"name": "r²SCAN, with Löwdin's projections of the states", "program": "our DFT code", "known_error": "In our tests on 61 crystals, our DFT code and VASP agreed within 0.05 eV on a centre and 1 point on a share nine times in ten, but another choice of orbitals often changes a share by 10 to 60% of itself, and typically moves a centre by 0.1 eV, or by 0.3 for an early metal's d and 0.7 for a metal's p."}, "notes": ["Our DFT code projects the states on free atoms' orbitals, made orthogonal by Löwdin's method, and our own script averages over energy, so counts and shares are approximate.", "A shell's centre is the mean energy of the middle 80% of its filled states, over all its element's atoms, and its marks are the means around their 10% and 90% points. Its count includes its share of the bonds, so a formally empty shell has one too.", "Energies are from the valence-band top, and states are counted down to −12 eV, or −17 for Ga 4s, Ga 4p, Te 5s, Te 5p and S 3p. A shell may have gaps between its marks, so its centre is a mean and needn't be a level. Weight in a distant band can pull a mark far out, and the centre too.", "The shares of the highest filled and the lowest empty state are means over any states that are degenerate with them. Those within 0.3 eV can differ, since a flatter band nearby can outweigh that state.", "These states are calculated without spin–orbit coupling, which would split Te 5p.", "The remaining notes are on the crystal's structure and ground state.", "r²SCAN puts Cu's and Ag's filled d levels too high, so such a compound's gap is typically 0.6 to 1.1 eV too narrow, and can close."], "caution": "Some of these results are doubtful; see the notes after them.", "values": {"filled_shells": {"Cu 3d": {"electrons_per_atom": 9.8, "centre_eV": -1.93, "lower_mark_eV": -3.8, "upper_mark_eV": -0.8}, "Ga 4s": {"electrons_per_atom": 1.0, "centre_eV": -8.17, "lower_mark_eV": -14.4, "upper_mark_eV": -3.7}, "Ga 4p": {"electrons_per_atom": 1.7, "centre_eV": null, "lower_mark_eV": null, "upper_mark_eV": -2.0}, "Te 5s": {"electrons_per_atom": 1.7, "centre_eV": -11.62, "lower_mark_eV": -12.2, "upper_mark_eV": -6.8}, "Te 5p": {"electrons_per_atom": 4.4, "centre_eV": -3.14, "lower_mark_eV": -6.1, "upper_mark_eV": -0.6}, "S 3p": {"electrons_per_atom": 4.7, "centre_eV": -4.34, "lower_mark_eV": -6.8, "upper_mark_eV": -1.3}}, "shares_within_0.3_eV_of_the_valence_band_top_percent": {"Cu 3d": 44, "S 3p": 32, "Te 5p": 18, "Ga 4p": 2, "the rest": 3}, "shares_within_0.3_eV_of_the_conduction_band_bottom_percent": {"Ga 4s": 27, "S 3p": 13, "Ga 4p": 8, "Te 5p": 4, "Cu 3d": 4, "Te 5s": 2, "the rest": 41}, "shares_of_the_highest_filled_state_percent": {"Cu 3d": 44, "S 3p": 41, "Te 5p": 12, "the rest": 2}, "shares_of_the_lowest_empty_state_percent": {"Ga 4s": 29, "S 3p": 7, "Ga 4p": 7, "Te 5s": 3, "Te 5p": 3, "Cu 3d": 2, "the rest": 48}}, "structure": {"cell": {"a": 12.142, "b": 5.482, "c": 5.513, "beta": 116.33}, "sites": [["Cu", "4c", 0.1382, 0, 0.8627], ["Ga", "4c", 0.1302, 0.5418, 0.3959], ["Te", "2a", 0, 0.2591, 0], ["S", "2b", 0, 0.7797, 0.5], ["S", "4c", 0.2499, 0.277, 0.746]], "relaxed_in": "r²SCAN", "starting_structure": "a calculated one from the Open Quantum Materials Database"}, "ground_state": {"method": "r²SCAN", "program": "our DFT code", "energy_above_hull_meV_per_atom": 42, "magnetic_order": "none"}, "notes_on_the_results": {"notes": ["Part of Ga 4p lies far down, among the s bands, which pull its lower mark down to −14.0 eV, and can pull its centre too, which comes out at −6.66 eV, so neither is given as a value.", "The rest of the states lies in shells that aren't named, such as most elements' outer s, or in no orbital, as between the atoms. At the conduction-band bottom it is so large that the named shells are a poor description. Most metals' empty p shells aren't projected on, so their neighbours' counts and shares take in part of that weight."]}, "run_times": {"this_property": ["Our DFT code, r²SCAN single point with density of states (8 atoms, 6×6×6 k-mesh, 1,584-point k-mesh for the density of states): 40 s on 16 vCPUs (AMD EPYC)."]}}